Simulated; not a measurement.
{"defect": "Al in place of Ga", "place": "0.3 Å into the amorphous InGa₃Zn₂O₈ from interface 1, amorphous InGa₃Zn₂O₈ under amorphous Al₂O₃", "stack": "amorphous Al₂O₃ on amorphous InGa₃Zn₂O₈", "series": ["Al on the Ga site of amorphous InGa₃Zn₂O₈ in a stack of amorphous Al₂O₃ on amorphous InGa₃Zn₂O₈, by its depth at interface 1, amorphous InGa₃Zn₂O₈ under amorphous Al₂O₃", "an impurity on one Ga site of amorphous InGa₃Zn₂O₈ (at atom Ga14) in a stack of amorphous Al₂O₃ on amorphous InGa₃Zn₂O₈, by its element"], "model": "The clean cell has 270 atoms and is 11.0 × 11.0 Å in the plane. It repeats 14 Å of amorphous InGa₃Zn₂O₈ and 11 Å of amorphous Al₂O₃, with no vacuum. The periodic stack has 14 Å of amorphous InGa₃Zn₂O₈ and 11 Å of amorphous Al₂O₃, with two abrupt interfaces and no hydrogen. Both glasses were melted and quenched together, with walls to keep their cations from mixing, on the learned potential NEP89, and then annealed on the learned potential PET-MAD, while a restraint kept the layers from polarising along the normal. This one was chosen from 8 that r²SCAN relaxed, by their energies, gaps, built-in fields and odd coordinations. It was quenched as InGaZnO₄, and Ga then replaced half of the In, evenly in depth and on the sites with fewer neighbours. r²SCAN aged it by keeping whichever of 1022 local disturbances lowered it, and relaxed its atoms and its period at a fixed area. The glass rearranged on that replacement, with atoms moving by up to 2.2 Å, so a site may have other neighbours than in the InGaZnO₄ stack. It is one model of many possible local structures.", "method": "Plane-wave PAW DFT in our DFT code, with waves that fade out about a cutoff of 510 eV and end at 561, the one k-point (¼, ¼, ¼) and 0.01 eV of Gaussian smearing. The meta-GGA r²SCAN and the screened hybrid HSE06 each relaxed all the atoms, at a fixed lattice. The learned potential PET-MAD, which knows no charge, relaxed 50 starts near this site and proposed 20 forms. Rough neutral single points, and then the relaxed states' orbitals, suggested which charges could be stable with the Fermi level between about 0.0 and 4.5 eV on HSE06's scale below. No charge past ±4 was tried, nor past ±2 in a cell that differs from the clean one only by an O atom or an added H. r²SCAN relaxed the likeliest forms, and some that were built by rule, with the charge +4, +3, +2, +1, 0 or −1. In each charge that it held, it also relaxed any new form among the lowest two that another learned potential found from those forms and 32 or more distortions. That search had two rounds, whose starts and forms are counted together, repeats included. The second had more and other distortions, and handed up to twice as many forms to r²SCAN. HSE06 relaxed the lowest of them and further starts, with the charge 0 or −1. Each charge's lowest state was then solved again, in every functional, with a free spin and a search for lower electronic states. A charge counts only if it stays at the defect. Its periodic images are removed by this study's own solution of Komsa and Pasquarello's model, with a Gaussian charge and a fitted dipole between layers of calculated permittivity, lined up at the far atoms. As a check, HSE06 relaxed each state again in a cell of twice the area, without that search. A layer's band edges are calculated apart, in the same functional on a k-mesh, and lined up by the potential at its inner atoms. They are the bulk material's, and lack a thin layer's confinement, though a monolayer's are those of the lone sheet. A crystal's have r²SCAN's shift from spin–orbit coupling, which nothing else has, and a glass's lie in the tails of its bands. No energy has vibrations or temperature.", "known_errors": "Against 10 measured levels of dangling bonds at Si and SiC under SiO₂, HSE06 was 0.58 eV off on average (28% of the gap). That failed our check, as it did no better between like cases than predicting no change. On Si its +1/0 levels were on average 0.31 eV too low (28%), and its 0/−1 levels 0.13 eV too high (12%). On SiC those of a C adatom over a second-layer C, which may not be the measured centre, were 2.01 eV too high (62%). Against 46 measured levels of main-group defects in bulk crystals, placed in the middle of such stacks' channels, HSE06 gave a value for 43, and was 0.13 eV off on average (7% of the gap). That missed our marks, but beat predicting no change between like cases. Against 24 measured levels of transition metals placed likewise, HSE06 was 0.18 eV off on average (13% of the gap). That passed our check. Against 9 measured levels in insulators, which are less surely assigned, HSE06 gave a value for 7, and was 0.54 eV off on average (8% of the insulator's calculated gap), mostly too low. That missed our marks, but beat predicting no change between like cases. Against 36 measured valence offsets at insulators, HSE06 was 0.73 eV off on average (36% of their size), mostly too low. That missed our marks, but beat predicting no change between like cases. HSE06's isotropic hyperfine couplings were a median of 22% from 9 measured ones. That missed our marks, but beat predicting no change between like cases. A 4×4 k-mesh moved r²SCAN's formation energies of seven defects by up to 0.03 eV (about 1%) in a stack on Si that is 12 Å wide, and a Si vacancy's by 0.18 eV (about 5%) in one of 11 Å. The search for forms had one round unless the method says two, and it can miss a lower one, above all in a glass. After one round, a harder search put some charge over 0.1 eV lower in r²SCAN in 18 of 70 random defects, by 0.55 eV on average (19% of those formation energies) and up to 1.3. After two, a third round did so in 8 of 50 others, by 0.47 eV on average (23% of those formation energies) and up to 1.0. A state with fewer than two unpaired electrons had our DFT code's light search for lower electronic states, and its standard one lowered none of 180 such states. In 139 defects, VASP's r²SCAN levels on the same structures differed by 0.02 eV on average (0.8% of the first layer's HSE06 gap).", "notes": ["None of the other charges that were tried gave HSE06 a deep level in that range. This cell can't show a shallow level.", "In HSE06 the valence band of amorphous Al₂O₃ reaches into the gap of amorphous InGa₃Zn₂O₈, to 0.26 eV, so a level or a Fermi level under that lies in that band."], "conventions": "Edges, levels and orbitals count from each functional's own valence edge of amorphous InGa₃Zn₂O₈, where that layer comes nearest to the defect. A formation energy has the Fermi level there, and exchanges atoms with fcc Al and α-Ga. A solid element has its r²SCAN structure, a dense k-mesh, and no spin unless it's Cr, Mn, Fe, Co or Ni. A hybrid's energy for a metal is a doubtful zero, as the program often warned there of an unstable state, and its search lowered Co and Ni by 0.1 to 0.3 eV an atom. Atoms keep their numbers in the clean stack. The near atoms' places count from the defect's centre, with z across the layers. Each is at its periodic image nearest that, so a bond may cross the cell's edge. An IAO charge is an atom's charge in our DFT code's intrinsic atomic orbitals.", "the_site_in_the_clean_stack_in_HSE06": {"atoms": [{"atom": "Ga14", "bonds_angstrom": ["O 1.817", "O 1.869", "O 1.892", "O 1.929"], "bond_angles_degrees": [89.9, 94.5, 99.4, 109.6, 129.8, 138.6], "iao_charge": 1.12}]}, "band_edges_eV": {"HSE06": {"amorphous InGa₃Zn₂O₈": {"valence": 0.0, "conduction": 2.86}, "amorphous Al₂O₃": {"valence": 0.26, "conduction": 5.7}}, "HISS": {"amorphous InGa₃Zn₂O₈": {"valence": 0.0, "conduction": 3.81}, "amorphous Al₂O₃": {"valence": 0.2, "conduction": 6.7}}, "TASK": {"amorphous InGa₃Zn₂O₈": {"valence": 0.0, "conduction": 2.71}, "amorphous Al₂O₃": {"valence": 0.15, "conduction": 6.27}}, "r²SCAN": {"amorphous InGa₃Zn₂O₈": {"valence": 0.0, "conduction": 1.71}, "amorphous Al₂O₃": {"valence": 0.19, "conduction": 4.57}}}, "lowest held charges as the Fermi level rises through the gap of amorphous InGa₃Zn₂O₈": {"HSE06": ["0"], "HISS": ["0"], "TASK": ["0"], "r²SCAN": ["0"]}, "charge_states": [{"charge": "0", "formation_energy_eV": {"HSE06": -2.69, "HISS": -2.87, "r²SCAN": -2.77}, "in_HSE06": {"net_spin_moment_mu_B": 0, "atoms": [{"atom": "Al271", "bonds_angstrom": {"O264": 1.749, "O138": 1.795, "O84": 1.817, "O260": 1.848}, "bond_angles_degrees": [92.0, 95.9, 99.3, 108.1, 130.8, 135.7], "iao_charge": 1.3}], "new_bonds_angstrom": {"O84–Al271": 1.82, "O138–Al271": 1.79, "O260–Al271": 1.85, "O264–Al271": 1.75}, "largest_move_of_a_host_atom_angstrom": {"within 5 Å": 0.1, "beyond": 0.02}, "included_correction_for_periodic_images_eV": 0.0, "near_atoms_angstrom": {"Al271": [0.0, 0.0, 0.0], "O264": [-0.17, 1.73, 0.23], "O138": [-0.68, -1.22, -1.13], "O84": [1.69, -0.33, -0.56], "O260": [-0.91, -0.59, 1.49], "Zn59": [1.06, -1.86, -1.81], "O115": [1.57, 0.02, 2.52], "O62": [0.78, -2.6, 1.22], "Al178": [-0.25, 2.61, 1.71], "Al157": [-0.1, 0.01, 3.16], "Al192": [-0.84, -2.41, 2.05], "Ga7": [3.08, 0.88, -0.72], "Al180": [-2.99, -0.7, 1.24], "O268": [-3.27, -0.74, -0.59], "Al182": [2.05, -1.71, 2.16], "Ga3": [-2.29, -1.82, -1.8], "O262": [-0.96, 1.6, 2.94]}}, "change of HSE06's formation energy in a cell of twice the area, eV": -0.01, "higher_forms_without_the_electronic_search": {"r²SCAN": [{"eV_higher": 0.85, "net_spin_moment_mu_B": 0, "new_bonds_angstrom": {"Ga2–O84": 1.99, "Ga3–O103": 1.95, "Zn56–O241": 2.18, "O82–Al176": 2.2, "O138–Al271": 1.77, "O260–Al271": 1.8, "O264–Al271": 1.74, "O268–Al271": 1.86}, "broken_bonds_angstrom": {"Ga3–O268": 2.32, "Zn41–O103": 2.68, "O82–Al149": 2.57}}, {"eV_higher": 1.22, "net_spin_moment_mu_B": 0, "new_bonds_angstrom": {"Ga11–O264": 1.91, "O62–Al271": 1.91, "O84–Al271": 1.75, "O138–Al271": 1.73, "O260–Al271": 1.78}}]}}], "to_add_to_HSE06's_formation_energies_eV": {"with Al from amorphous Al₂O₃ that is in equilibrium with the element O": 7.49}, "charges_tried_and_not_held": {"HSE06": {"−1": "an electron lay in the stack's own empty states, wholly or in part"}, "r²SCAN": {"+4": "a hole lay in the stack's own filled states, wholly or in part", "+3": "a hole lay in the stack's own filled states, wholly or in part", "+2": "a hole lay in the stack's own filled states, wholly or in part", "−1": "an electron lay in the stack's own empty states, wholly or in part"}}, "agreement_of_the_functionals": {"formation_energies_of_one_sign": "1 of 1"}, "run_times": ["r²SCAN relaxation in our DFT code, 17 runs (270 atoms): 85 to 1,083 s each on 16 vCPUs (AMD EPYC, Intel Xeon).", "search of the defect's forms with the learned potential PET-MAD, 2 runs (270 atoms): 249 to 324 s each on 16 vCPUs (AMD EPYC).", "r²SCAN single point with a search for lower states in our DFT code, 2 runs (270 atoms): 137 to 274 s each on 16 vCPUs (AMD EPYC, Intel Xeon).", "r²SCAN rough single points on the proposed forms in our DFT code, 3 runs (270 atoms): 105 to 258 s each on 16 vCPUs (AMD EPYC, Intel Xeon).", "relaxations with a learned potential, and not DFT, 2 runs (270 atoms): 6 to 14 s each on one shared H100.", "HSE06 relaxation in our DFT code, 4 runs (270 to 540 atoms): 16 to 53 s each on one H200.", "HSE06 single point with a search for lower states in our DFT code (270 atoms): 588 s on 32 vCPUs (AMD EPYC).", "HSE06 single point with a search for lower states in our DFT code (270 atoms): 33 s on one H200.", "HISS single point with a search for lower states in our DFT code (270 atoms): 52 s on one H200.", "HISS single point with a search for lower states in our DFT code (270 atoms): 559 s on 32 vCPUs (AMD EPYC).", "TASK single point with a search for lower states in our DFT code, 2 runs (270 atoms): 145 to 200 s each on 16 vCPUs (AMD EPYC, Intel Xeon).", "HSE06 relaxation in our DFT code (540 atoms): 1,113 s on 60 vCPUs (AMD EPYC)."]}